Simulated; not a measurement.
{"formula": "Ag3SnCl8", "space_group": "C222", "property": "Mössbauer parameters", "of": {"nucleus": "119Sn"}, "method": {"name": "r²SCAN+rVV10", "program": "dft", "known_error": "In our tests its isomer shifts missed 27 measured ones by 0.12 mm/s on average, and its splittings were typically a quarter off, and too large for tin(II)."}, "notes": ["The parameters are for atoms at rest. Velocities are for the γ ray of 23.87 keV. The splitting has the sign of eQVzz, for the excited level's tabulated quadrupole moment Q of −132 mb (Stone, IAEA, INDC(NDS)-0833, 2021).", "The hyperfine field rests on the calculated magnetic order, leaves out its orbital and dipolar parts, and isn't given as a value. At Sb in Pd₂MnSb it was 15% too large (Phys. Rev. C 13, OSTI 7362589).", "The isomer shift is against CaSnO₃ or SnO₂, from the density at the nucleus by a straight line that is fitted to the measured shifts of 27 sites. How well it ranks similar crystals hasn't been tested.", "Spin–orbit coupling is left out, which can move the gradients at and beside Sn. In our tests it moved some heavy elements' by next to nothing, and Bi's in Bi₂Se₃ by over half.", "The gradients are those of the magnetic state, whose order, uneven filling of the orbitals or slight distortion can give a site a gradient or an asymmetry that the structure's symmetry forbids.", "The remaining notes are on the crystal's structure and ground state.", "Without a U, r²SCAN+rVV10 can turn an insulating oxide or halide with moments into a metal.", "r²SCAN+rVV10 can give a metal moments that are too large, or that the real one lacks, and can choose the wrong order."], "values": {"sites": {"Sn": {"isomer_shift_mm_per_s": 0.75, "quadrupole_splitting_mm_per_s": -0.35, "Vzz_1e21_V_per_m2": 4.18, "asymmetry": 0.2, "Vzz_axis": "along b (towards a neighbouring Cl)", "contact_hyperfine_field_T": null}}}, "structure": {"cell": {"a": 7.055, "b": 11.012, "c": 7.614}, "sites": [["Ag", "2a", 0, 0, 0], ["Ag", "4k", 0.25, 0.25, 0.7632], ["Sn", "2d", 0, 0, 0.5], ["Cl", "4g", 0, 0.2352, 0], ["Cl", "4h", 0, 0.2259, 0.5], ["Cl", "8l", 0.25, -0.0026, 0.7218]], "relaxed_in": "r²SCAN+rVV10", "starting_structure": "a calculated one from the Alexandria database"}, "ground_state": {"method": "r²SCAN+rVV10", "program": "dft", "energy_above_hull_meV_per_atom": 13, "magnetic_order": "ferromagnetic"}, "notes_on_the_results": {"notes": ["At Sn the calculation gives a contact hyperfine field of −0.7 T, counted as positive along the crystal's net spin moment.", "By Löwdin's projections, Sn's valence shell holds 1.07 s and 1.78 p electrons, of which the p orbital along the axis of Vzz holds 0.59 electrons, and the two across it 0.60 each on average. These counts move charge from anions to cations, so they compare only between sites with like neighbours, and to about 0.03 electron. In our tests an imbalance of under 0.2 electron followed the gradient poorly. In a few test crystals an s electron was worth about +3.6 mm/s of shift, and a p electron −0.4.", "The remaining notes are on the crystal's structure and ground state.", "The ground state's Fermi level lies about 0.6 eV below a gap of about 1.2 eV, with 1 hole between them for every 12 atoms."]}, "run_times": {"this_property": ["r²SCAN+rVV10 single point with electric field gradients, 2 runs (12 atoms, spin-polarised): 32 s (300 k-points) and 1.9 min (700 k-points) on 16 vCPUs (AMD EPYC).", "r²SCAN+rVV10 single point (12 atoms, 300 k-points, spin-polarised): 2.5 min on 16 vCPUs (Intel Xeon).", "Together these used 79 vCPU-minutes."]}}